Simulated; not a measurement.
{"formula": "BaZnBi3", "space_group": "Pmn2_1", "property": "electric field gradients and quadrupole couplings", "method": {"name": "r²SCAN+rVV10", "program": "dft", "known_error": "In our tests on 74 crystals, 83 quadrupole couplings of various elements lay typically 10% from the measured ones, and within 25% four times in five, though small ones can be far off."}, "notes": ["The gradients are for atoms at rest. Vzz is the tensor's principal value of largest size. A coupling is the size of eQVzz/h, for the isotope's tabulated quadrupole moment Q (Stone, IAEA, INDC(NDS)-0833, 2021, and for Bi arXiv:2503.19488). A site's number counts its element's sites in the structure's order. The gradients are calculated with harder PAW data than usual, which can change the gradients at elements other than Bi by about a tenth.", "Spin–orbit coupling is left out, which can move the gradients at and beside Bi. In our tests it moved some heavy elements' by next to nothing, and Bi's in Bi₂Se₃ by over half."], "caution": "Some of these results are doubtful; see the notes after them.", "values": {"sites": {"Ba": {"Vzz_1e21_V_per_m2": 5.37, "asymmetry": 0.34, "isotope": "137Ba", "quadrupole_coupling_size_MHz": 30.6, "highest_NQR_line_MHz": 15.6}, "Zn": {"Vzz_1e21_V_per_m2": -1.56, "asymmetry": 0.08, "isotope": "67Zn", "quadrupole_coupling_size_MHz": 4.6, "highest_NQR_line_MHz": 1.38}, "Bi1": {"Vzz_1e21_V_per_m2": 84.8, "asymmetry": 0.38, "Vzz_axis": "at 85° to its shortest bond (to Zn)", "isotope": "209Bi", "quadrupole_coupling_size_MHz": 866, "highest_NQR_line_MHz": 143}, "Bi2": {"Vzz_1e21_V_per_m2": 43.8, "asymmetry": 0.12, "Vzz_axis": "at 68° to its shortest bond (to Zn)", "isotope": "209Bi", "quadrupole_coupling_size_MHz": 447, "highest_NQR_line_MHz": 74.5}}}, "structure": {"cell": {"a": 6.931, "b": 6.952, "c": 6.68}, "sites": [["Ba", "2a", 0, 0.2102, 0], ["Zn", "2a", 0, 0.6169, 0.3207], ["Bi", "2a", 0, 0.898, 0.6081], ["Bi", "4b", 0.2508, 0.3073, 0.4759]], "relaxed_in": "r²SCAN+rVV10", "starting_structure": "a calculated one from the Alexandria database"}, "ground_state": {"method": "r²SCAN+rVV10", "program": "dft", "energy_above_hull_meV_per_atom": 105, "magnetic_order": "none"}, "notes_on_the_results": {"notes": ["By Löwdin's projections, Bi1's p orbital along the axis of Vzz holds 0.87 electrons, and the two across it 1.26 each on average; Bi2's p orbital along the axis of Vzz holds 1.02 electrons, and the two across it 1.26 each on average. These counts move charge from anions to cations, so they compare only between sites with like neighbours, and to about 0.03 electron. In our tests such counts followed large changes of a gradient, but not always those of about 10%.", "At Ba and Zn, a coarser mesh of k-points may change the gradient by up to a quarter, or by 0.04 × 10²¹ V/m² where it is small."]}, "run_times": {"this_property": ["r²SCAN+rVV10 single point with electric field gradients, 2 runs (10 atoms, 800 eV cutoff): 1.8 min (588 k-points) and 2.6 min (1,200 k-points) on 16 vCPUs (AMD EPYC).", "r²SCAN+rVV10 single point (10 atoms, 250 k-points): 29 s on 16 vCPUs (AMD EPYC).", "Together these used 78 vCPU-minutes."]}}